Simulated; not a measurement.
{"formula": "Mg4Te3Se", "space_group": "R3m", "property": "Raman spectrum", "method": {"name": "harmonic modes at Γ, from force constants by displacements in r²SCAN+rVV10, and Born charges and Raman tensors by perturbation theory in r²SCAN, with Placzek's formula for a powder's areas at 532 nm and 300 K, off resonance", "program": "The DFT code, with our own scripts for the modes, their symmetries and their areas", "known_error": "In our tests on 40 insulators, half of 110 measured Raman lines were met within 1.4%, and nine in ten within 7%; the line of largest area was the one that is measured strongest in 8 of 10 crystals (whose spectra we took from memory), and no efficiency was set against a measured one."}, "notes": ["Strongest means of largest area. Widths aren't calculated, and a narrow line may stand taller.", "Only a few kinds of bond are examined in naming a mode's motion, so it may also stretch others.", "Stability away from Γ wasn't calculated.", "The values leave out spin–orbit coupling.", "The remaining notes are on the crystal's structure and ground state.", "The gap in r²SCAN+rVV10 is typically 20 to 30% too narrow, by our tests.", "With spin–orbit coupling a gap in r²SCAN+rVV10 is usually too narrow, so it needn't be nearer the real one than the gap without."], "caution": "Some of these results are doubtful; see the notes after them.", "values": {"lines_allowed_by_symmetry": 14, "strongest_line_cm-1": 282, "strongest_line_percent_of_area": 27, "strongest_line_efficiency_1e-9_per_cm_per_sr": 33, "total_efficiency_1e-9_per_cm_per_sr": 120, "lines": [{"frequency_cm-1": 32, "symmetry": "E", "area_percent_of_strongest": null, "kinetic_energy_and_motion": "Te 74%, Mg 17%"}, {"frequency_cm-1": 32, "symmetry": "E", "area_percent_of_strongest": null, "kinetic_energy_and_motion": "Te 81%, Mg 16%"}, {"frequency_cm-1": 48, "symmetry": "E", "area_percent_of_strongest": null, "kinetic_energy_and_motion": "Se 50%, Te 29%, Mg 21%"}, {"frequency_cm-1": 86, "symmetry": "A1", "area_percent_of_strongest": 56, "kinetic_energy_and_motion": "Te 88%"}, {"frequency_cm-1": 95, "symmetry": "A1", "area_percent_of_strongest": 9, "kinetic_energy_and_motion": "Te 61%, Se 27%"}, {"frequency_cm-1": 134, "symmetry": "A1", "area_percent_of_strongest": 55, "kinetic_energy_and_motion": "Te 55%, Se 41%"}, {"frequency_cm-1": 227, "symmetry": "E", "area_percent_of_strongest": 9, "kinetic_energy_and_motion": "Mg 76%, Se 24%; stretches Mg–Se"}, {"frequency_cm-1": 249, "symmetry": "A1", "area_percent_of_strongest": 45, "kinetic_energy_and_motion": "Mg 84%"}, {"frequency_cm-1": 249, "symmetry": "E", "area_percent_of_strongest": 2, "kinetic_energy_and_motion": "Mg 84%, Te 16%"}, {"frequency_cm-1": 250, "symmetry": "E", "area_percent_of_strongest": 7, "kinetic_energy_and_motion": "Mg 84%, Te 16%"}, {"frequency_cm-1": 252, "symmetry": "E", "area_percent_of_strongest": 38, "kinetic_energy_and_motion": "Mg 84%, Te 15%"}, {"frequency_cm-1": 282, "symmetry": "A1", "area_percent_of_strongest": 100, "kinetic_energy_and_motion": "Mg 96%"}, {"frequency_cm-1": 290, "symmetry": "A1", "area_percent_of_strongest": 49, "kinetic_energy_and_motion": "Mg 91%"}, {"frequency_cm-1": 311, "symmetry": "A1", "area_percent_of_strongest": 4, "kinetic_energy_and_motion": "Mg 86%; stretches Mg–Se"}], "optical_modes_by_where_symmetry_allows_them": {"Raman and infrared": "7A1 + 7E"}, "mean_electronic_permittivity": 4.83}, "structure": {"cell": {"a": 4.46, "c": 43.801}, "sites": [["Mg", "3a", 0, 0, 0], ["Mg", "3a", 0, 0, 0.247], ["Mg", "3a", 0, 0, 0.4941], ["Mg", "3a", 0, 0, 0.741], ["Te", "3a", 0, 0, 0.1835], ["Te", "3a", 0, 0, 0.4305], ["Te", "3a", 0, 0, 0.9364], ["Se", "3a", 0, 0, 0.6824]], "relaxed_in": "r²SCAN+rVV10", "starting_structure": "a calculated one from the Alexandria database"}, "ground_state": {"method": "r²SCAN+rVV10", "program": "dft", "energy_above_hull_meV_per_atom": 26, "magnetic_order": "none"}, "notes_on_the_results": {"notes": ["Its lines under 50 cm⁻¹ aren't counted among the strongest, in the shares or in the efficiencies. They lie close to the laser's own line, and their areas go nearly as the inverse square of an unsure frequency. As calculated, and in percent of the strongest line above 50 cm⁻¹, those areas are under 1 at 32, 2 at 32 and 15 at 48 cm⁻¹.", "In the vibration at 282 cm⁻¹, with the largest move of an atom taken as 0.1 Å, the first-order changes of length include +0.02 to +0.04 Å for Mg–Se (2.57 to 2.67 Å long, and changing most at 2.57) and −0.08 to +0.11 Å for Mg–Te (2.76 to 2.79 Å long, and changing most at 2.78).", "For the three strongest lines above 50 cm⁻¹, the sites with at least 15% of the kinetic energy are: Mg2 (53%) and Mg1 (34%) in the A1 line at 282 cm⁻¹; Te2 (44%) and Te3 (43%) in the A1 line at 86 cm⁻¹; Se (41%), Te2 (25%) and Te3 (17%) in the A1 line at 134 cm⁻¹. An element's sites are numbered in the structure's order.", "With a least direct gap of only 2.57 eV in r²SCAN+rVV10, the Raman strengths are rough, and in our test a gap of 1.2 eV gave ZnO the wrong strongest line. They grow fast as a gap narrows, so any error in the gap shows in them, and a laser of 2.33 eV that is near the real gap, or above it, gives other strengths, by resonance.", "Polar modes are given at their transverse frequencies, with only the Raman area that is scattered within about 15 cm⁻¹ of those. Their longitudinal and oblique waves scatter at other frequencies, up to 320 cm⁻¹, and are left out of the lines, the total and the shares.", "The remaining notes are on the crystal's structure and ground state.", "Another structure of this formula, one from the Materials Project in space group P-4m2, lies 7 meV per atom below the crystal."]}, "run_times": {"this_property": ["r²SCAN+rVV10 finite-difference Γ-point phonons with their ground state (8 atoms, 100 k-points): 70 s on 16 vCPUs (AMD EPYC).", "r²SCAN DFPT permittivity and Born charges with their ground state (8 atoms, 100 k-points, further k-points of its own for the field's response): 26 s on 16 vCPUs (AMD EPYC).", "r²SCAN DFPT Raman tensors and χ⁽²⁾ with their ground state (8 atoms, 5×5×5 k-mesh, 8×8×8 k-mesh for the density and further k-points of its own for the field's response): 5.1 min on 16 vCPUs (AMD EPYC).", "Together these used 1.8 vCPU-hours."]}}